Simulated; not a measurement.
{"formula": "LaY2Sb2", "space_group": "P4/mbm", "property": "a calculation that gave no result", "of": {"calculation": "the spins' linear response", "settings": {"transition": "Néel", "functional": "r2SCAN"}}, "method": {"name": "the spins' linear response, for the crystal as relaxed in r²SCAN+rVV10", "program": "dft"}, "notes": ["The remaining notes are on the crystal's structure and ground state.", "r²SCAN+rVV10 can give a metal moments that are too large, or that the real one lacks, and can choose the wrong order."], "structure": {"cell": {"a": 8.476, "c": 4.081}, "sites": [["La", "2a", 0, 0, 0], ["Y", "4h", 0.1513, 0.6513, 0.5], ["Sb", "4g", 0.3532, 0.8532, 0]], "relaxed_in": "r²SCAN+rVV10", "starting_structure": "a calculated one from the Alexandria database"}, "ground_state": {"method": "r²SCAN+rVV10", "program": "dft", "energy_above_hull_meV_per_atom": 77, "magnetic_order": "antiferromagnetic"}, "notes_on_the_results": {"notes": ["The calculation in r²SCAN gave no ordering temperature. The response couldn't be completed, as happens where a moment dies on the finer mesh or the state is unstable, so there are no values."]}, "run_times": {"this_calculation": ["r²SCAN single point (20 atoms, 36 k-points, spin-polarised, light settings): 15 s on 4 vCPUs (AMD EPYC).", "r²SCAN single point with exchange couplings, stopped by an error (20 atoms, 250 k-points, spin-polarised): 1.8 min on 32 vCPUs (Intel Xeon).", "Together these used 59 vCPU-minutes."]}}